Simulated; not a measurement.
{"formula": "Nb3Se4S2", "space_group": "P3m1", "property": "plasma frequency and Fermi velocity", "method": {"name": "r²SCAN+rVV10", "program": "The DFT code and BoltzTraP2 26.3.1", "known_error": "In our tests on 28 metals, its plasma frequencies missed the measured ones by 13% in the median and were mostly too high, most of all in the magnets Fe and FeSn, at 1.7 and 2.6 times the measured."}, "notes": ["BoltzTraP2 interpolated the bands from 920 irreducible k-points. The sums over the Fermi surface are at 300 K, without spin–orbit coupling. The plasma frequency is Drude's, unscreened. All electrons are taken to have one mean free path λ, which isn't calculated. Correlations that make electrons heavier are left out.", "These are the figures of the magnetic order that is given, and can change much with that order.", "The remaining notes are on the crystal's structure and ground state.", "r²SCAN+rVV10 can give a metal moments that are too large, or that the real one lacks, and can choose the wrong order."], "caution": "The crystal's structure or ground state is in some doubt; see the notes after the results.", "values": {"plasma_frequency_eV": 1.46, "rms_fermi_velocity_1e5_m_per_s": 2.1, "resistivity_times_mean_free_path_1e-16_ohm_m2": 59.2, "lowest_plasma_frequency_eV": 0.98, "highest_plasma_frequency_eV": 1.65, "resistivity_times_mean_free_path_along_best_axis_1e-16_ohm_m2": 46.5, "resistivity_times_mean_free_path_along_worst_axis_1e-16_ohm_m2": 130, "spin_polarisation_of_current_percent": 32}, "structure": {"cell": {"a": 3.426, "c": 19.647}, "sites": [["Nb", "1a", 0, 0, 0], ["Nb", "1a", 0, 0, 0.3461], ["Nb", "1b", "1/3", "2/3", 0.6673], ["Se", "1a", 0, 0, 0.5817], ["Se", "1a", 0, 0, 0.753], ["Se", "1b", "1/3", "2/3", 0.0856], ["Se", "1b", "1/3", "2/3", 0.9142], ["S", "1b", "1/3", "2/3", 0.2682], ["S", "1b", "1/3", "2/3", 0.4241]], "relaxed_in": "r²SCAN+rVV10", "starting_structure": "a calculated one from the Alexandria database"}, "ground_state": {"method": "r²SCAN+rVV10", "program": "dft", "energy_above_hull_meV_per_atom": 26, "magnetic_order": "ferromagnetic", "kind_of_order_is_decided_in_this_method": false}, "notes_on_the_results": {"notes": ["The plasma frequency is 1.65 eV in the ab plane and 0.98 along c, with a root mean square of 1.46.", "The resistivity times λ is 46.5 × 10⁻¹⁶ Ω m² in the ab plane and 130 along c, with a harmonic mean of 59.2.", "The mean plasma frequency is 1.19 eV for the majority spin and 0.86 eV for the minority spin, which add in squares. In these sums the two spins have 0.08 and 0.34 states per eV and atom, with root-mean-square velocities of 3.94 and 1.36 × 10⁵ m/s. With one relaxation time, the current's spin polarisation is 32%, in favour of the majority spin.", "The remaining notes are on the crystal's structure and ground state.", "The magnetic order is undecided, since the lowest states are too close to rank with confidence."]}, "run_times": {"this_property": ["r²SCAN+rVV10 single point with band energies, 8 runs (9 atoms, 450 k-points, spin-polarised): from 18 s (bands at 48 k-points) to 88 s (bands at 150 k-points) on 16 vCPUs (AMD EPYC), summing to 7.6 min.", "BoltzTraP2, band interpolation and Boltzmann transport, 4 runs (9 atoms, 8 bands): from 2 s (48 irreducible k-points) to 8 s (920 irreducible k-points) on 4 vCPUs (AMD EPYC), summing to 16 s.", "Together these used 2.1 vCPU-hours."]}}